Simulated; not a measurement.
{"formula": "ZrSn(PO4)2", "space_group": "C2/m", "property": "electric field gradients and quadrupole couplings", "method": {"name": "r²SCAN", "program": "dft", "known_error": "In our tests on 74 crystals, 83 quadrupole couplings of various elements lay typically 10% from the measured ones, and within 25% four times in five, though small ones can be far off."}, "notes": ["The gradients are for atoms at rest. Vzz is the tensor's principal value of largest size. A coupling is the size of eQVzz/h, for the isotope's tabulated quadrupole moment Q (Stone, IAEA, INDC(NDS)-0833, 2021). A site's number counts its element's sites in the structure's order.", "Spin–orbit coupling is left out, which can move the gradients at and beside Sn. In our tests it moved some heavy elements' by next to nothing, and Bi's in Bi₂Se₃ by over half.", "The remaining notes are on the crystal's structure and ground state.", "The gap in r²SCAN is typically 20 to 30% too narrow, by our tests."], "values": {"sites": {"Zr": {"Vzz_1e21_V_per_m2": -8.46, "asymmetry": 0.25, "isotope": "91Zr", "quadrupole_coupling_size_MHz": 36.0, "highest_NQR_line_MHz": 10.7}, "Sn": {"Vzz_1e21_V_per_m2": -9.78, "asymmetry": 0.5}, "P": {"Vzz_1e21_V_per_m2": -3.06, "asymmetry": 0.01}, "O1": {"Vzz_1e21_V_per_m2": 8.88, "asymmetry": 0.11, "Vzz_axis": "towards a neighbouring P", "isotope": "17O", "quadrupole_coupling_size_MHz": 5.5, "highest_NQR_line_MHz": 1.64}, "O2": {"Vzz_1e21_V_per_m2": 8.02, "asymmetry": 0.39, "Vzz_axis": "towards a neighbouring P", "isotope": "17O", "quadrupole_coupling_size_MHz": 4.97, "highest_NQR_line_MHz": 1.45}, "O3": {"Vzz_1e21_V_per_m2": 8.55, "asymmetry": 0.37, "Vzz_axis": "towards a neighbouring P", "isotope": "17O", "quadrupole_coupling_size_MHz": 5.29, "highest_NQR_line_MHz": 1.55}}}, "structure": {"cell": {"a": 8.357, "b": 5.371, "c": 7.499, "beta": 89.8}, "sites": [["Zr", "2a", 0, 0, 0], ["Sn", "2c", 0, 0, 0.5], ["P", "4i", 0.356, 0, 0.77], ["O", "4i", 0.2334, 0, 0.923], ["O", "4i", 0.2837, 0, 0.5866], ["O", "8j", 0.0373, 0.2647, 0.2038]], "relaxed_in": "r²SCAN", "starting_structure": "a calculated one from the Alexandria database"}, "ground_state": {"method": "r²SCAN", "program": "dft", "energy_above_hull_meV_per_atom": 59, "magnetic_order": "none"}, "notes_on_the_results": {"notes": ["By Löwdin's projections, O1's p orbital along the axis of Vzz holds 1.55 electrons, and the two across it 1.77 each on average; O2's p orbital along the axis of Vzz holds 1.55 electrons, and the two across it 1.76 each on average; O3's p orbital along the axis of Vzz holds 1.55 electrons, and the two across it 1.76 each on average. These counts move charge from anions to cations, so they compare only between sites with like neighbours, and to about 0.03 electron. In our tests such counts followed large changes of a gradient, but not always those of about 10%."]}, "run_times": {"this_property": ["r²SCAN single point with electric field gradients (12 atoms, 240 k-points): 18 s on 4 vCPUs (AMD EPYC).", "r²SCAN single point (12 atoms, 240 k-points): 22 s on 4 vCPUs (AMD EPYC).", "Together these used 2.7 vCPU-minutes."]}}